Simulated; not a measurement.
{"material": "amorphous SiO₂/largely crystalline HfO₂ with an oxide layer of 50% Mg and 50% Zr", "family": "dipole layers between amorphous silica and largely crystalline hafnia", "design": {"dopant": "Zr", "codopant": "Mg", "share": 50}, "added_cations_1e14_per_cm2": {"Mg": 3.63, "Zr": 3.63}, "method": "Learned potentials made this structure. NEP89 quenched the two films, and PET-MAD relaxed them, and then, with every mass set to 25 u, melted the middle of the stack at 5000 K, held it at 3200 K for 4.5 ps, cooled it to 1400 K in 9 ps and then to 100 K, and relaxed it. r²SCAN at 500 eV (PAW, Γ point, dipole correction) then relaxed it for up to 12 steps, towards 0.12 eV/Å. Atoms tagged 0 stayed where the potentials put them, and those tagged 2 moved as one body. The undoped stacks' and crystalline oxides' values were calculated beforehand in the DFT code, with the same PAW files. A threshold shift is the vacuum step of a blank, which is the same stack with a layer of HfO₂, less this stack's.", "check_against_measurements": "This method missed its check: for six elements, differences between mean shifts were 0.32 V off, where 0.25 was allowed and predicting no change gives 0.44. That supports a large change's direction, and not its size. The other quantities are unchecked. No measured shift was compared for Zr.", "limits": "There is no silicon channel, gate metal or fixed charge, and the layer was put at the interface by hand. The potentials have no explicit long-range electrostatics. PET-MAD's energies favour large dipoles more than r²SCAN's do, so it probably exaggerates differences between layers. The slab's free faces can set its gap. The melt's height is fixed by an assumed volume for each oxide, which the added thickness mostly repeats.", "note": "This is one small glass. Its step scatters from glass to glass by 0.6 to 1.2 V, depending on the layer, so only the mean of many is a prediction. A state's shares are as the DFT code divides it among the atoms, and another division would give other shares.", "zero_of_the_shifts": "The blank only adds HfO₂ to HfO₂, which should shift nothing, yet its vacuum step lies 0.26 ± 0.05 V from that of the stack with no layer, for an unknown cause. So the zero of these shifts is unsure by about that much, and those from the blank were mostly more negative than the measured ones. This layer's mean shift is negative from the blank and positive from the stack with no layer, so the calculation doesn't show which way it moves a threshold.", "threshold_shift_of_all_cells_V": {"mean": -0.186, "standard_error": 0.068, "cells": 127, "mean_from_the_stack_with_no_layer": 0.075}, "r2SCAN": {"vacuum_step_hafnia_less_silica_eV": -0.491, "slab_gap_eV": 3.906, "highest_filled_state_shares": {"O": 0.94, "Si": 0.0, "Hf": 0.05, "Mg": 0.0, "Zr": 0.01}, "lowest_empty_state_shares": {"O": 0.31, "Si": 0.0, "Hf": 0.07, "Mg": 0.0, "Zr": 0.62}, "threshold_shift_V": -0.847, "largest_force_left_eV_per_angstrom": 0.778, "dopants": {"Mg": {"effective_coordination_number": 3.82, "oxygen_bond_angstrom": 2.0, "share_of_its_oxygens_on_Si": 0.8, "share_of_its_oxygens_on_Hf": 0.13}, "Zr": {"effective_coordination_number": 4.73, "oxygen_bond_angstrom": 2.06, "share_of_its_oxygens_on_Si": 0.37, "share_of_its_oxygens_on_Hf": 0.58}}, "Si_O_Si_bridges": 41, "oxygens_on_one_Si": 14, "O_O_bonds": 0}, "structure_from_the_learned_potentials": {"cell_angstrom": [10.5, 10.5, 29.0], "elements": "O Si O O O O Si O O O Si O O O Si O O Si O Si O Si O O O Si O Si Si O Si Si O O O O Si O O O O O Si O O O O O Si Si Si Si O O O O O O O O Si O O Si Si Si O O Si O Si O Hf O O O Hf Hf Hf O O O Hf Hf O O O Hf Hf O O Hf O O O O Hf O O Hf Hf Hf O O O O O O Hf O Hf O O O O O Hf O Hf Hf O Hf O Hf O O O O O O Hf O Hf O O O O O Hf Hf O O O O O O O O Mg O O O O Mg Zr O Mg O Zr Mg Zr Zr O O", "tags": "10101111011001011011101010001011110111000010000100101010010000010110110022222221112212211212111112211222112221112121212121212121221122121211121111111111111111111111", "positions_angstrom": [[4.153, 3.053, 12.595], [9.276, 6.598, 8.978], [0.028, 9.564, 11.052], [2.996, 5.014, 5.26], [6.482, 2.686, 11.141], [8.571, 8.316, 12.15], [9.049, 5.653, 14.05], [0.46, 3.359, 15.66], [1.563, 6.036, 6.991], [8.327, 6.259, 10.312], [0.68, 0.459, 11.577], [9.256, 2.443, 7.545], [2.486, 1.594, 8.985], [5.237, 1.341, 16.0], [8.118, 1.306, 7.434], [8.032, 0.597, 11.355], [4.767, 5.486, 13.577], [5.619, 5.34, 8.532], [2.269, 0.241, 11.294], [3.229, 0.548, 10.046], [9.676, 5.892, 20.032], [3.418, 9.474, 7.514], [2.428, 0.935, 14.908], [8.483, 7.932, 8.459], [5.908, 1.18, 13.277], [4.455, 5.193, 5.963], [5.246, 6.572, 5.601], [1.819, 4.564, 6.328], [6.206, 1.856, 14.824], [4.248, 5.209, 7.621], [4.24, 4.041, 13.937], [10.458, 3.194, 10.288], [5.625, 3.399, 14.636], [5.099, 6.037, 16.349], [0.328, 7.123, 8.924], [6.142, 7.362, 11.706], [10.256, 8.357, 12.083], [0.371, 4.32, 11.314], [0.644, 3.569, 8.832], [4.739, 2.2, 7.678], [10.146, 8.079, 6.55], [4.772, 8.794, 6.939], [7.668, 7.02, 11.717], [6.522, 4.073, 8.012], [7.016, 1.912, 6.4], [3.622, 9.763, 9.117], [6.17, 6.789, 8.059], [4.579, 1.062, 10.827], [5.922, 2.996, 6.921], [5.887, 7.631, 6.686], [7.703, 1.76, 10.378], [8.675, 8.676, 7.034], [0.262, 1.679, 10.627], [8.685, 10.321, 7.082], [8.745, 3.122, 10.272], [0.257, 4.085, 6.225], [2.465, 3.141, 6.849], [8.035, 5.706, 12.684], [2.119, 8.528, 7.368], [7.323, 1.287, 8.849], [10.026, 3.853, 7.678], [3.101, 0.407, 6.782], [5.366, 3.873, 5.661], [0.939, 5.624, 12.152], [0.922, 7.451, 7.43], [5.208, 1.992, 11.983], [5.507, 5.213, 10.129], [9.201, 5.213, 8.079], [1.786, 4.224, 16.042], [2.502, 5.778, 12.08], [3.167, 1.871, 7.529], [7.318, 8.254, 6.196], [9.874, 2.376, 22.21], [8.519, 9.379, 23.67], [3.268, 5.875, 23.68], [8.519, 5.875, 23.672], [9.887, 5.874, 22.203], [7.217, 4.123, 23.309], [9.886, 9.376, 22.202], [4.393, 3.929, 18.181], [1.775, 9.296, 19.891], [1.854, 2.248, 19.76], [1.972, 7.625, 23.31], [7.224, 7.626, 23.302], [1.942, 7.695, 17.89], [8.46, 0.639, 21.72], [6.069, 2.377, 23.738], [3.023, 7.568, 19.718], [8.326, 7.643, 19.47], [3.21, 4.118, 21.729], [1.653, 5.88, 16.144], [1.964, 0.627, 23.317], [4.345, 0.626, 18.208], [7.09, 2.586, 19.721], [7.04, 9.082, 19.954], [1.86, 4.069, 17.703], [5.728, 9.365, 18.467], [0.816, 2.376, 23.74], [5.739, 4.123, 21.925], [3.547, 0.15, 16.294], [5.502, 5.598, 18.323], [4.634, 5.876, 22.208], [0.491, 4.123, 21.927], [6.079, 5.881, 23.73], [9.22, 1.589, 17.753], [9.576, 2.496, 20.144], [3.223, 7.628, 21.726], [5.738, 0.63, 21.926], [4.622, 2.377, 22.217], [1.851, 5.79, 19.675], [0.578, 9.275, 18.195], [4.373, 5.774, 20.092], [6.08, 9.374, 23.732], [1.967, 0.151, 17.672], [5.749, 7.627, 21.914], [9.564, 4.487, 17.842], [7.217, 0.628, 23.309], [9.845, 7.543, 17.951], [4.634, 9.377, 22.21], [2.899, 3.897, 19.592], [3.26, 2.378, 23.698], [0.58, 5.852, 18.13], [8.461, 4.116, 21.721], [8.461, 4.159, 19.554], [0.827, 5.879, 23.734], [4.408, 2.312, 20.074], [3.268, 9.378, 23.682], [7.186, 5.903, 19.396], [0.49, 0.63, 21.926], [3.209, 0.639, 21.731], [5.679, 2.286, 18.34], [0.084, 5.435, 13.574], [1.966, 4.123, 23.316], [8.511, 2.377, 23.689], [9.605, 9.596, 19.635], [0.501, 7.626, 21.917], [6.855, 3.938, 17.454], [8.474, 7.628, 21.716], [8.438, 0.905, 19.488], [2.879, 0.594, 19.65], [7.265, 8.129, 17.616], [0.826, 9.373, 23.733], [2.505, 8.898, 15.428], [4.466, 7.437, 18.298], [0.182, 6.931, 11.5], [0.391, 8.591, 13.521], [7.541, 9.606, 14.688], [10.187, 9.703, 16.284], [7.482, 10.063, 12.842], [4.334, 9.321, 20.056], [6.85, 0.541, 18.213], [3.024, 3.89, 15.016], [8.372, 4.545, 15.002], [7.278, 4.506, 10.806], [3.487, 7.401, 16.378], [0.31, 0.737, 13.102], [6.496, 4.882, 15.556], [7.745, 1.941, 15.207], [9.119, 3.003, 16.372], [4.468, 6.147, 11.771], [0.956, 10.14, 14.69], [8.44, 8.597, 15.979], [8.828, 7.011, 14.891], [4.766, 9.044, 16.508]]}, "structure_after_r2SCAN": {"cell_angstrom": [10.5, 10.5, 29.0], "elements": "O Si O O O O Si O O O Si O O O Si O O Si O Si O Si O O O Si O Si Si O Si Si O O O O Si O O O O O Si O O O O O Si Si Si Si O O O O O O O O Si O O Si Si Si O O Si O Si O Hf O O O Hf Hf Hf O O O Hf Hf O O O Hf Hf O O Hf O O O O Hf O O Hf Hf Hf O O O O O O Hf O Hf O O O O O Hf O Hf Hf O Hf O Hf O O O O O O Hf O Hf O O O O O Hf Hf O O O O O O O O Mg O O O O Mg Zr O Mg O Zr Mg Zr Zr O O", "tags": "10101111011001011011101010001011110111000010000100101010010000010110110022222221112212211212111112211222112221112121212121212121221122121211121111111111111111111111", "positions_angstrom": [[4.529, 3.222, 12.478], [9.276, 6.598, 8.978], [0.326, 9.176, 10.751], [2.996, 5.014, 5.26], [6.657, 2.601, 11.045], [9.067, 8.008, 12.174], [9.688, 5.25, 13.926], [1.046, 2.589, 15.39], [1.563, 6.036, 6.991], [8.423, 6.175, 10.315], [0.672, 0.138, 11.39], [9.256, 2.443, 7.545], [2.486, 1.594, 8.985], [5.752, 1.038, 15.733], [8.118, 1.306, 7.434], [8.343, 0.529, 11.29], [4.576, 5.476, 13.95], [5.619, 5.34, 8.532], [2.306, 0.219, 11.306], [3.238, 0.552, 10.039], [10.38, 5.221, 19.683], [3.418, 9.474, 7.514], [3.017, 0.297, 14.485], [8.483, 7.932, 8.459], [5.996, 1.039, 13.052], [4.455, 5.193, 5.963], [5.246, 6.572, 5.601], [1.819, 4.564, 6.328], [6.603, 1.623, 14.494], [4.248, 5.209, 7.621], [4.663, 3.858, 14.016], [10.613, 2.949, 10.25], [6.199, 3.259, 14.386], [5.938, 5.464, 16.104], [0.328, 7.123, 8.924], [6.51, 6.861, 12.05], [10.7, 7.926, 11.786], [0.843, 3.802, 11.36], [0.644, 3.569, 8.832], [4.739, 2.2, 7.678], [10.146, 8.079, 6.55], [4.772, 8.794, 6.939], [8.06, 6.75, 11.9], [6.522, 4.073, 8.012], [7.016, 1.912, 6.4], [3.622, 9.763, 9.117], [6.17, 6.789, 8.059], [4.581, 1.14, 10.732], [5.922, 2.996, 6.921], [5.887, 7.631, 6.686], [7.882, 1.678, 10.356], [8.675, 8.676, 7.034], [0.229, 1.356, 10.428], [8.685, 10.321, 7.082], [8.915, 3.049, 10.251], [0.257, 4.085, 6.225], [2.465, 3.141, 6.849], [8.592, 5.378, 12.666], [2.119, 8.528, 7.368], [7.323, 1.287, 8.849], [10.026, 3.853, 7.678], [3.101, 0.407, 6.782], [5.366, 3.873, 5.661], [1.353, 5.257, 11.947], [0.922, 7.451, 7.43], [5.362, 1.961, 11.86], [5.584, 5.179, 10.114], [9.201, 5.213, 8.079], [2.279, 3.52, 15.881], [2.861, 5.584, 11.74], [3.167, 1.871, 7.529], [7.318, 8.254, 6.196], [10.596, 1.712, 21.856], [9.242, 8.716, 23.317], [3.991, 5.212, 23.326], [9.241, 5.212, 23.318], [10.609, 5.211, 21.849], [7.94, 3.46, 22.956], [10.609, 8.713, 21.848], [5.102, 3.333, 17.863], [2.492, 8.662, 19.541], [2.554, 1.592, 19.474], [2.694, 6.962, 22.956], [7.946, 6.963, 22.948], [2.584, 7.031, 17.529], [9.183, -0.024, 21.366], [6.792, 1.714, 23.384], [3.689, 6.923, 19.358], [9.0, 7.001, 19.18], [3.933, 3.455, 21.375], [2.116, 5.156, 15.901], [2.687, -0.036, 22.964], [5.026, -0.05, 17.835], [7.749, 1.873, 19.363], [7.794, 8.593, 19.6], [2.428, 3.368, 17.508], [6.368, 8.713, 18.132], [1.539, 1.712, 23.386], [6.462, 3.46, 21.572], [4.192, -0.453, 15.919], [6.187, 5.019, 18.057], [5.357, 5.213, 21.854], [1.213, 3.46, 21.573], [6.801, 5.218, 23.376], [9.787, 0.896, 17.368], [10.242, 1.782, 19.779], [3.945, 6.964, 21.372], [6.461, -0.034, 21.572], [5.345, 1.714, 21.863], [2.554, 5.158, 19.365], [1.303, 8.616, 17.862], [5.07, 5.179, 19.763], [6.802, 8.711, 23.378], [2.66, -0.466, 17.302], [6.472, 6.964, 21.56], [10.224, 3.795, 17.52], [7.94, -0.035, 22.955], [10.467, 6.931, 17.673], [5.356, 8.714, 21.856], [3.584, 3.249, 19.272], [3.983, 1.715, 23.344], [1.199, 5.224, 17.878], [9.184, 3.453, 21.367], [9.146, 3.426, 19.222], [1.55, 5.216, 23.38], [5.096, 1.637, 19.702], [3.99, 8.715, 23.328], [7.89, 5.224, 19.095], [1.213, -0.033, 21.573], [3.932, -0.024, 21.377], [6.334, 1.628, 17.964], [0.719, 5.136, 13.449], [2.688, 3.46, 22.962], [9.233, 1.714, 23.335], [10.333, 8.946, 19.302], [1.224, 6.963, 21.563], [7.629, 3.195, 17.104], [9.196, 6.965, 21.362], [9.035, 0.17, 19.163], [3.581, -0.038, 19.314], [7.85, 7.4, 17.398], [1.549, 8.71, 23.379], [3.116, 8.295, 15.101], [5.089, 6.804, 17.907], [0.401, 6.423, 11.256], [1.238, 8.128, 12.987], [8.231, 9.25, 14.648], [10.899, 9.071, 15.978], [8.719, 10.283, 13.079], [5.053, 8.658, 19.717], [7.505, -0.146, 17.768], [3.64, 3.166, 15.045], [9.133, 4.029, 14.799], [7.382, 4.419, 10.555], [4.205, 6.739, 15.876], [0.173, 0.129, 12.943], [7.367, 4.39, 15.443], [8.204, 1.491, 14.615], [9.674, 2.336, 16.069], [4.734, 5.939, 11.888], [1.562, 9.533, 14.364], [9.027, 8.127, 15.872], [9.446, 6.575, 14.792], [5.411, 8.436, 16.108]]}, "run_times": ["melt and quench of 2 cells with the learned potential PET-MAD, 64 runs (164 atoms): 2,145 to 4,724 s each on 4 vCPUs (AMD EPYC, Intel Xeon).", "r²SCAN relaxation, 127 runs (164 atoms): 98 to 1,416 s each on 16 vCPUs (AMD EPYC, Intel Xeon).", "HSE06 single point, 4 runs (164 atoms): 370 to 740 s each on 16 vCPUs (AMD EPYC, Intel Xeon)."]}